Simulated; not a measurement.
{"formula": "Sr2ZnScO5", "space_group": "Cmc2_1", "property": "band gap", "method": {"name": "HSE06, without phonons or spin–orbit coupling", "program": "dft", "known_error": "In our tests HSE06 and r²SCAN disagreed on which magnets are half-metals, as on Co₂MnSi and Co₂FeSi, and we have no test of one spin's gap against measurement."}, "notes": ["HSE06 exaggerates a metal's splitting of the spins, and can make a half-metal of one that really has no such gap, or no moments.", "The calculation keeps the crystal's symmetry, so it could miss a gap that needs orbitals or charges to order, or atoms to pair.", "The remaining notes are on the crystal's structure and ground state.", "r²SCAN can give a metal moments that are too large, or that the real one lacks, and can choose the wrong order."], "caution": "The crystal's structure or ground state is in some doubt; see the notes after the results.", "values": {"band_gap_eV": 0.0, "gap_of_one_spin_eV": 5.26, "sizes_of_the_largest_moments_within_atomic_spheres_μB": {"O": 0.42}}, "structure": {"cell": {"a": 3.301, "b": 14.037, "c": 10.337}, "sites": [["Sr", "4a", 0, 0.1166, 0], ["Sr", "4a", 0, 0.1318, 0.4081], ["Zn", "4a", 0, 0.4907, 0.2264], ["Sc", "4a", 0, 0.2141, 0.6979], ["O", "4a", 0, 0.0592, 0.6609], ["O", "4a", 0, 0.2882, 0.0627], ["O", "4a", 0, 0.2999, 0.328], ["O", "4a", 0, 0.3635, 0.6963], ["O", "4a", 0, 0.4995, 0.9119]], "relaxed_in": "r²SCAN", "starting_structure": "a calculated one from the Alexandria database"}, "ground_state": {"method": "r²SCAN", "program": "dft", "energy_above_hull_meV_per_atom": 114, "band_gap_eV": 0.0, "magnetic_order": "ferromagnetic"}, "notes_on_the_results": {"notes": ["It is a half-metal in HSE06: the majority spin has a gap of 5.26 eV, with the Fermi level about 0.4 eV above the gap's lower edge.", "In r²SCAN it is a half-metal too.", "The remaining notes are on the crystal's structure and ground state.", "The crystal's carriers and moments are those of holes in its anions' p bands. A functional without exact exchange spreads such holes too far, and so can a hybrid on the same symmetric structure. A real crystal would probably trap them, on single anions or in bonds between two, and not be a magnetic metal."]}, "run_times": {"this_property": ["HSE06 single point with band energies (18 atoms, 80 k-points, bands at 8 k-points, spin-polarised): 2.5 min on 16 vCPUs (AMD EPYC)."]}}